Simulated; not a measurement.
{"series": "XPS lines: F in place of the O on the dangling bonds in a stack of amorphous HfO₂ on monolayer WSe₂", "what_changes": "the site. The atom with the hole differs too, as each member says", "about": "These values are gathered from the members' own records, and the series may have further members that aren't given here. A pair of members is compared in the methods that have both. The methods disagree on it if two put it in opposite orders, each by more than any stated margin, and it's otherwise too close to tell if one is within that margin. Signs are counted likewise. A percentage is null where the mean size is within the margin. Agreement between methods doesn't show that they're right.", "quantities": [{"quantity": "the added atom's F 1s binding energy from the valence edge of monolayer WSe₂, in eV, with the defect in charge 0", "methods_and_checks": ["XPS binding energies by ΔSCF in VASP 6.6.1, with plane waves to 420 eV and PAW potentials, in the screened hybrid HSE06, the meta-GGA r²SCAN and the GGA PBEsol, each self-consistent. A binding energy is the total energy with one core electron taken from one atom, less the ground state's, with the atoms held. The valence electrons relax about the hole. The hole is spherical and has no spin, and the other core electrons are frozen, so there are no multiplets, spin–orbit splittings, satellites or widths. The structures were relaxed beforehand in our DFT code's HSE06 with D3(BJ). The runs have the one k-point (¼, ¼, ¼). The electron leaves the cell, and the hole's periodic images are removed by this study's own solution of Komsa and Pasquarello's model, with the layers' calculated optical permittivities. That leaves a lone hole at its nearest interface, with the thick layer on each side going on for ever, and with any layer of under 8.5 Å between them as it is. No layer has free carriers. That model has 0.9 Å of vacuum on each side of the monolayer, which best fitted the calculated potential about holes in such stacks. The defect has the lowest form that a search found near its site, from starts that were built by rule or proposed by learned potentials. It's named as it was built, and its bonds show what it became. Only a few of the added and near atoms have a hole. Most near ones were picked for a bond to an added atom or for the largest change of their potential in our DFT code, so they aren't typical. Each charge has the spin that a search for lower electronic states found in our DFT code, and keeps it with the hole. Of the charges that stayed at the defect, those given are up to three that HSE06 has lowest as the Fermi level crosses the gap of monolayer WSe₂, with the one at its top, and the neutral one of a bare O vacancy. None under −4 was tried, and those over +4 only for some impurities and added protons. The defect's own images are removed by that model too, with static permittivities, and its cell is lined up with the clean stack at the far atoms. Each binding energy is calculated as a difference from the same line in a gas, and put on an absolute scale by the measured F 1s at 694.23 eV in HF (as given in Huang, J. Chem. Theory Comput., 20, 7990, 2024). A shift uses no measured value. The valence edge of monolayer WSe₂ is the lone sheet's, at the layer's middle in the clean stack, in each functional's own bands, and a crystal's includes spin–orbit coupling. Its distance from this cell's last filled level is our DFT code's, with r²SCAN's for PBEsol. A measurement from the Fermi level is higher by that level's height over the edge. Against measurements, this study's HSE06 values (r²SCAN's at metals) were off on average by 0.32 eV (28.4%) in 55 shifts of atoms at interfaces or defects (with the right sign in 50 of the 51 of 0.3 eV or more), 0.33 eV (12.1%) in 16 shifts between layers (with the right sign in 16 of the 16 of 0.3 eV or more) and 0.42 eV (42% of a typical shift of 1 eV) in 38 lines counted from another element's or from a metal's Fermi level. Our marks are 25% with nine right signs in ten for each of the first two groups, and 0.5 eV for the third. By those, the first misses. Without GeO₂'s values, whose miss led us to change Ge's PAW file, the first group was 0.29 eV (26.6%) off, and the first misses. 49 more measured values have no calculated one. A measured peak's assignment to a bonding is itself often inferred, and some were measured on another shell, as Ga's and Ge's 3d. As a test of the frozen core, HSE06's shifts between gas molecules were set against all-electron ΔSCF in PySCF: F 1s was, on average over 9 shifts, 0.05 eV (3%) off, mostly too large. Each value is one atom's, in one small model, and atoms of one bonding differ by a few tenths of an eV in a glass. The core is frozen but for the hole."], "members": [{"member": "a dangling bond on O, backed by one Hf, with F in place of the O (built at H205 and O195), 1.3 Å into the amorphous HfO₂ from interface 1: F211, added, with bonds to one Hf", "HSE06": 683.19, "r²SCAN": 683.46, "PBEsol": 683.62}, {"member": "a dangling bond on O, backed by two Hf, with F in place of the O (built at H204 and O188), 1.4 Å into the amorphous HfO₂ from interface 1: F211, added, with bonds to two Hf", "HSE06": 684.7, "r²SCAN": 684.93, "PBEsol": 685.04}], "agreement": {"margin": 0.1, "all methods": {"on_each_member's_sign": {"agree": 2, "disagree": 0}, "on_each_pair's_order": {"agree": 1, "disagree": 0}}, "r²SCAN against HSE06": {"on_each_member's_sign": {"agree": 2, "disagree": 0}, "on_each_pair's_order": {"agree": 1, "disagree": 0}, "mean_difference": 0.25, "mean_absolute_difference_as_percent_of_the_mean_size": 0.0, "mean_absolute_difference_in_changes_between_members_as_percent_of_their_mean_size": 2.6}, "PBEsol against HSE06": {"on_each_member's_sign": {"agree": 2, "disagree": 0}, "on_each_pair's_order": {"agree": 1, "disagree": 0}, "mean_difference": 0.385, "mean_absolute_difference_as_percent_of_the_mean_size": 0.1, "mean_absolute_difference_in_changes_between_members_as_percent_of_their_mean_size": 6.0}}}, {"quantity": "the change that the defect makes in an atom's Hf 4f binding energy, in eV, with the defect in charge 0", "methods_and_checks": ["XPS binding energies by ΔSCF in VASP 6.6.1, with plane waves to 420 eV and PAW potentials, in the screened hybrid HSE06, the meta-GGA r²SCAN and the GGA PBEsol, each self-consistent. A binding energy is the total energy with one core electron taken from one atom, less the ground state's, with the atoms held. The valence electrons relax about the hole. The hole is spherical and has no spin, and the other core electrons are frozen, so there are no multiplets, spin–orbit splittings, satellites or widths. The structures were relaxed beforehand in our DFT code's HSE06 with D3(BJ). The runs have the one k-point (¼, ¼, ¼). The electron leaves the cell, and the hole's periodic images are removed by this study's own solution of Komsa and Pasquarello's model, with the layers' calculated optical permittivities. That leaves a lone hole at its nearest interface, with the thick layer on each side going on for ever, and with any layer of under 8.5 Å between them as it is. No layer has free carriers. That model has 0.9 Å of vacuum on each side of the monolayer, which best fitted the calculated potential about holes in such stacks. The defect has the lowest form that a search found near its site, from starts that were built by rule or proposed by learned potentials. It's named as it was built, and its bonds show what it became. Only a few of the added and near atoms have a hole. Most near ones were picked for a bond to an added atom or for the largest change of their potential in our DFT code, so they aren't typical. Each charge has the spin that a search for lower electronic states found in our DFT code, and keeps it with the hole. Of the charges that stayed at the defect, those given are up to three that HSE06 has lowest as the Fermi level crosses the gap of monolayer WSe₂, with the one at its top, and the neutral one of a bare O vacancy. None under −4 was tried, and those over +4 only for some impurities and added protons. The defect's own images are removed by that model too, with static permittivities, and its cell is lined up with the clean stack at the far atoms. Each binding energy is calculated as a difference from the same line in a gas. A shift uses no measured value. The valence edge of monolayer WSe₂ is the lone sheet's, at the layer's middle in the clean stack, in each functional's own bands, and a crystal's includes spin–orbit coupling. Its distance from this cell's last filled level is our DFT code's, with r²SCAN's for PBEsol. A measurement from the Fermi level is higher by that level's height over the edge. Against measurements, this study's HSE06 values (r²SCAN's at metals) were off on average by 0.32 eV (28.4%) in 55 shifts of atoms at interfaces or defects (with the right sign in 50 of the 51 of 0.3 eV or more), 0.33 eV (12.1%) in 16 shifts between layers (with the right sign in 16 of the 16 of 0.3 eV or more) and 0.42 eV (42% of a typical shift of 1 eV) in 38 lines counted from another element's or from a metal's Fermi level. Our marks are 25% with nine right signs in ten for each of the first two groups, and 0.5 eV for the third. By those, the first misses. Without GeO₂'s values, whose miss led us to change Ge's PAW file, the first group was 0.29 eV (26.6%) off, and the first misses. 49 more measured values have no calculated one. A measured peak's assignment to a bonding is itself often inferred, and some were measured on another shell, as Ga's and Ge's 3d. As a test of the frozen core, HSE06's shifts between gas molecules were set against all-electron ΔSCF in PySCF: Hf 4f was, on average over 3 shifts, 0.29 eV (21%) too large. Each value is one atom's, in one small model, and atoms of one bonding differ by a few tenths of an eV in a glass. The core is frozen but for the hole."], "members": [{"member": "a dangling bond on O, backed by one Hf, with F in place of the O (built at H205 and O195), 1.3 Å into the amorphous HfO₂ from interface 1: Hf51, bonded to the added F, with bonds to seven O and one F", "HSE06": 0.35, "r²SCAN": 0.33, "PBEsol": 0.31}, {"member": "a dangling bond on O, backed by two Hf, with F in place of the O (built at H204 and O188), 1.4 Å into the amorphous HfO₂ from interface 1: Hf63, bonded to the added F, with bonds to six O and one F", "HSE06": 0.15, "r²SCAN": 0.14, "PBEsol": 0.14}, {"member": "a dangling bond on O, backed by two Hf, with F in place of the O (built at H204 and O188), 1.4 Å into the amorphous HfO₂ from interface 1: Hf64, bonded to the added F, with bonds to seven O and one F", "HSE06": 0.25, "r²SCAN": 0.24, "PBEsol": 0.22}], "agreement": {"margin": 0.1, "all methods": {"on_each_member's_sign": {"agree": 3, "disagree": 0}, "on_each_pair's_order": {"agree": 1, "disagree": 0, "too_close_to_tell": 2}}, "r²SCAN against HSE06": {"on_each_member's_sign": {"agree": 3, "disagree": 0}, "on_each_pair's_order": {"agree": 1, "disagree": 0, "too_close_to_tell": 2}, "mean_difference": -0.0133, "mean_absolute_difference_as_percent_of_the_mean_size": 5.3, "mean_absolute_difference_in_changes_between_members_as_percent_of_their_mean_size": 5.0}, "PBEsol against HSE06": {"on_each_member's_sign": {"agree": 3, "disagree": 0}, "on_each_pair's_order": {"agree": 1, "disagree": 0, "too_close_to_tell": 2}, "mean_difference": -0.0267, "mean_absolute_difference_as_percent_of_the_mean_size": 10.7, "mean_absolute_difference_in_changes_between_members_as_percent_of_their_mean_size": 15.0}}}]}